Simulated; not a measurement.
{"formula": "MnN2S2", "space_group": "P-1", "property": "magnetocrystalline anisotropy and orbital moments", "method": {"name": "r²SCAN with spin–orbit coupling, in the projected form, by second variation", "program": "dft", "known_error": "On insulators with first-row d³ or high-spin d⁵ ions in our tests, it missed the measured anisotropy by up to 0.35 meV per magnetic atom. On eight of those in the DFT code, second variation missed by up to 0.13 meV, which was half of that crystal's measured value, and gave the wrong sign for one with a tiny anisotropy. r²SCAN has no unique form for spins that can tilt. On 60 random magnets with small cells, in the DFT code but with older PAW data and coarser k-meshes, the spin–orbit part in its multicollinear form, which we trust less, differed from the projected form's by a median of 21%, and had the other sign for 6. In the projected form, second variation came within 10% of self-consistent runs for 56 of the 58 of those that had both."}, "notes": ["These values belong to the calculated collinear order, which may well not be the real one, and another order would have others.", "In the calculated order, spins are opposed in all of the Mn–Mn pairs at 3.30 Å and in none at 3.36 Å. The real crystal's pattern can be another.", "An element's sites are numbered as they come in the structure.", "The remaining notes are on the crystal's structure and ground state.", "The crystal's structure is within 0.1 Å of space group C2/m.", "Without a U, the gap in r²SCAN+rVV10 of a compound with moments on an open d shell can be several times too narrow.", "r²SCAN+rVV10 can choose the wrong magnetic order, or give one to a crystal that really has none."], "caution": "Some of these results are doubtful; see the notes after them.", "values": {"anisotropy_constant_MJ_per_m3": 0.065, "anisotropy_energy_meV_per_magnetic_atom": 0.038, "easy_axis": "[1 −0.01 0]", "hard_axis": "[−0.18 −0.01 1]", "direction_is_clear_of_the_known_error": false, "orbital_moments_μB": {"spins along [1 −0.01 0]": {"Mn": 0.003}, "spins along [0.02 1 −0.01]": {"Mn": 0.003}}}, "structure": {"cell": {"a": 3.358, "b": 5.767, "c": 9.61, "alpha": 88.12, "beta": 85.89, "gamma": 89.88}, "sites": [["Mn", "2i", 0.25, 0.246, 0.0006], ["N", "2i", 0.1961, 0.2359, 0.4501], ["N", "2i", 0.3038, 0.2654, 0.5528], ["S", "2i", 0.2226, 0.5771, 0.135], ["S", "2i", 0.2782, 0.9231, 0.8601]], "relaxed_in": "r²SCAN+rVV10", "starting_structure": "a calculated one from the Alexandria database"}, "ground_state": {"method": "r²SCAN+rVV10", "program": "dft", "energy_above_hull_meV_per_atom": 17, "magnetic_order": "antiferromagnetic"}, "notes_on_the_results": {"notes": ["Spin–orbit coupling is added to the collinear state by second variation. In r²SCAN the spin moments within atomic spheres are Mn ±2.93, S1 ±0.12 μB. Without spin–orbit coupling, and on a rough k-mesh, the gap is about 0.7 eV.", "The easiest direction comes out as [1 −0.01 0]. Spins along [0.02 1 −0.01] cost 0.0376 meV per magnetic atom more, and along [−0.18 −0.01 1], the hardest, 0.0869. The barrier between the first two is K = 0.065 MJ/m³. K is less than semilocal functionals usually miss by in an insulator, so which direction is easier isn't settled.", "In meV per magnetic atom, the energy along [0.02 1 −0.01] less that along [1 −0.01 0] is made of −0.012 from spin–orbit coupling in second variation and +0.050 from the dipolar fields between the atoms (without a sample's shape). Half the change in each element's spin–orbit energy is Mn −0.014, N +0.000, S +0.003. That splits what two elements cause together equally between them, and would add up to the first part if second order were exact.", "Orbital moments are means over a site's atoms, projected on orthogonalised (Löwdin) atomic orbitals, in second variation, and positive where parallel to the atom's spin.", "The dipolar part is summed over the spin density of the run without spin–orbit coupling. It leaves out each atom's field on itself, taking an atom to be all the points that lie nearest to it. With touching spheres as the atoms, it would be +0.049 meV per magnetic atom, in place of +0.050.", "In its projected form, r²SCAN sees the spin density only along the direction that is being tested, so a tilt of the spins away from that direction has no exchange field.", "The finest k-mesh has 384 points, with a smearing of 0.05 eV. The directions are compared by their free energies at that smearing. The PAW data and the cutoff, of 561 eV, are the defaults of the DFT code.", "The anisotropy is for 0 K, and includes the dipolar energy. We haven't tested the orbital moments against measurements. The anisotropy belongs to the distorted crystal, and can be quite different in space group C2/m, with which the relaxation began.", "The remaining notes are on the crystal's structure and ground state.", "The crystal's relaxation began in space group C2/m with 5 atoms in the primitive cell, and didn't keep that symmetry.", "A non-collinear magnetic order, of which none was calculated, is likely to be lower."]}, "run_times": {"this_property": ["r²SCAN single point (20 atoms, 48 k-points, spin-polarised): 36 s on 4 vCPUs (Intel Xeon).", "NumPy and SciPy, dipolar sum over the spin density: 14 s on 4 vCPUs (Intel Xeon).", "r²SCAN single point with force-theorem magnetic anisotropy, continued from the converged state, 2 runs (20 atoms, 48 k-points, spin-polarised): 93 s and 6.6 min (384-point k-mesh for the non-self-consistent bands) on 4 vCPUs (Intel Xeon).", "Together these used 36 vCPU-minutes."]}}